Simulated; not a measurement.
{"series": "Ions by the loss of CO from Co(CO)(NO)L (L neutral), in the gas", "what_changes": "the ligand L", "about": "These values are gathered from the members' own records, and the series may have further members that aren't given here. A pair of members is compared in the methods that have both. The methods disagree on it if two put it in opposite orders, each by more than any stated margin, and it's otherwise too close to tell if one is within that margin. Signs are counted likewise. A percentage is null where the mean size is within the margin. Agreement between methods doesn't show that they're right.", "quantities": [{"quantity": "the threshold at 0 K of dissociative ionisation, in eV", "methods_and_checks": ["A threshold is the least energy that an electron has to bring for the parts at rest, with no barrier or resonance calculated, and a negative one means that the step gives out energy. Single points in PySCF, in a triple-zeta basis with diffuse functions (quadruple zeta for CCSD(T)), on ωB97X-D3(BJ) structures, with a shared spin–orbit shift and, unless the value is vertical, zero-point energy. A member may never have been made. Each ion has the lowest form that any start reached. Other isomers weren't searched for, and may lie lower. The check that follows covers only the members that are marked as within it. On 16 measured thresholds of dissociative ionisation (of halomethanes, three hydrides and three carbonyls), ωB97M-V is off by a mean of 0.25 eV (2.1%), which passes the limit of 3% that was set beforehand, as do its trends."], "members": [{"member": "e⁻ + Co(vtms)(CO)(NO) → Co(vtms)(NO)⁺ + CO + 2 e⁻ (L = vtms, vinyltrimethylsilane)", "note": "The methods disagree on the spin of Co(vtms)(NO)⁺: the quartet is lower in B2GP-PLYP-D3(BJ), by up to 0.46 eV. The relaxed Co(vtms)(NO)⁺ is taken as the doublet in every method. ωB97M-V lies 0.32 eV outside the other functionals' range for this value, so the main value is unsure. In smaller compounds of transition metals where it did so, CCSD(T) usually lay towards the others. Its own record has more doubts.", "ωB97M-V": 7.57, "PBE0-D3(BJ)": 7.89, "r²SCAN-D4": 8.46, "B2GP-PLYP-D3(BJ)": 8.37}, {"member": "e⁻ + Co(C2Me2)(CO)(NO) → Co(C2Me2)(NO)⁺ + CO + 2 e⁻ (L = C2Me2, 2-butyne)", "note": "The methods disagree on the spin of Co(C2Me2)(NO)⁺: the quartet is lower in B2GP-PLYP-D3(BJ), by up to 0.51 eV. The relaxed Co(C2Me2)(NO)⁺ is taken as the doublet in every method. ωB97M-V lies 0.38 eV outside the other functionals' range for this value, so the main value is unsure. In smaller compounds of transition metals where it did so, CCSD(T) usually lay towards the others. Its own record has more doubts.", "ωB97M-V": 7.82, "PBE0-D3(BJ)": 8.2, "r²SCAN-D4": 8.9, "B2GP-PLYP-D3(BJ)": 8.63}, {"member": "e⁻ + Co(CO)(NO)(N2) → Co(NO)(N2)⁺ + CO + 2 e⁻ (L = N2, dinitrogen)", "note": "ωB97M-V is 0.51 eV from CCSD(T) for this value, so the main value is unsure. CCSD(T) is unsure, since its triples move it by 0.72 eV for this value. Its own record has more doubts.", "ωB97M-V": 8.17, "PBE0-D3(BJ)": 8.63, "r²SCAN-D4": 9.34, "B2GP-PLYP-D3(BJ)": 8.36, "CCSD(T)": 8.68}, {"member": "e⁻ + Co(CO)(NO)(CNMe) → Co(NO)(CNMe)⁺ + CO + 2 e⁻ (L = CNMe, methyl isocyanide)", "note": "The methods disagree on the spin of Co(NO)(CNMe)⁺: the quartet is lower in B2GP-PLYP-D3(BJ), by up to 0.60 eV. The relaxed Co(NO)(CNMe)⁺ is taken as the doublet in every method. ωB97M-V is 0.49 eV from CCSD(T) for this value, so the main value is unsure. Its own record has more doubts.", "ωB97M-V": 7.3, "PBE0-D3(BJ)": 7.7, "r²SCAN-D4": 8.39, "B2GP-PLYP-D3(BJ)": 8.24, "CCSD(T)": 7.8}, {"member": "e⁻ + Co(CO)(NO)(PF3) → Co(NO)(PF3)⁺ + CO + 2 e⁻ (L = PF3, trifluorophosphine)", "note": "In ωB97M-V, Co(CO)(NO)(PF3) is a mixture of spins (⟨S²⟩ is 1.14, against 0.00 for a pure singlet), and no energy is corrected for that. In ωB97M-V, Co(NO)(PF3)⁺ is a mixture of spins (⟨S²⟩ is 1.56, against 0.75 for a pure doublet), and no energy is corrected for that.", "ωB97M-V": 8.49, "PBE0-D3(BJ)": 8.87, "r²SCAN-D4": 9.59, "B2GP-PLYP-D3(BJ)": 8.67}, {"member": "e⁻ + Co(CO)(NO)(PH3) → Co(NO)(PH3)⁺ + CO + 2 e⁻ (L = PH3, phosphine)", "note": "The methods disagree on the spin of Co(NO)(PH3)⁺: the quartet is lower in B2GP-PLYP-D3(BJ), by up to 0.59 eV. The relaxed Co(NO)(PH3)⁺ is taken as the doublet in every method. ωB97M-V is 0.50 eV from CCSD(T) for this value, so the main value is unsure. Its own record has more doubts.", "ωB97M-V": 7.68, "PBE0-D3(BJ)": 8.04, "r²SCAN-D4": 8.7, "B2GP-PLYP-D3(BJ)": 8.62, "CCSD(T)": 8.18}, {"member": "e⁻ + Co(CO)(NO)(PMe3) → Co(NO)(PMe3)⁺ + CO + 2 e⁻ (L = PMe3, trimethylphosphine)", "note": "The methods disagree on the spin of Co(NO)(PMe3)⁺: the quartet is lower in B2GP-PLYP-D3(BJ), by up to 0.48 eV. The relaxed Co(NO)(PMe3)⁺ is taken as the doublet in every method. In ωB97M-V, Co(CO)(NO)(PMe3) is a mixture of spins (⟨S²⟩ is 1.27, against 0.00 for a pure singlet), and no energy is corrected for that. Its own record has more doubts.", "ωB97M-V": 7.17, "PBE0-D3(BJ)": 7.46, "r²SCAN-D4": 8.11, "B2GP-PLYP-D3(BJ)": 8.06}, {"member": "e⁻ + Co(CO)(NO)(NMe3) → Co(NO)(NMe3)⁺ + CO + 2 e⁻ (L = NMe3, trimethylamine)", "note": "The methods disagree on the spin of Co(NO)(NMe3)⁺: the quartet is lower in B2GP-PLYP-D3(BJ), by up to 0.33 eV. The relaxed Co(NO)(NMe3)⁺ is taken as the doublet in every method. In ωB97M-V, Co(CO)(NO)(NMe3) is a mixture of spins (⟨S²⟩ is 1.35, against 0.00 for a pure singlet), and no energy is corrected for that. Its own record has more doubts.", "ωB97M-V": 7.06, "PBE0-D3(BJ)": 7.35, "r²SCAN-D4": 7.89, "B2GP-PLYP-D3(BJ)": 7.28}, {"member": "e⁻ + Co(CO)(NO)(py) → Co(NO)(py)⁺ (rearranged) + CO + 2 e⁻ (L = py, pyridine)", "note": "Co(NO)(py)⁺ has 5 stretched or broken Co–C bonds (2.90, 4.22, 4.75 Å). So this value isn't comparable with an intact ion's. The methods disagree on the spin of Co(NO)(py)⁺: the quartet is lower in B2GP-PLYP-D3(BJ), by up to 0.32 eV. The relaxed Co(NO)(py)⁺ is taken as the doublet in every method. In ωB97M-V, Co(CO)(NO)(py) is a mixture of spins (⟨S²⟩ is 1.35, against 0.00 for a pure singlet), and no energy is corrected for that. Its own record has more doubts.", "ωB97M-V": 6.92, "PBE0-D3(BJ)": 7.21, "r²SCAN-D4": 7.75, "B2GP-PLYP-D3(BJ)": 7.1}, {"member": "e⁻ + Co(CO)(NO)(NCMe) → Co(NO)(NCMe)⁺ (rearranged) + CO + 2 e⁻ (L = NCMe, acetonitrile)", "note": "Co(NO)(NCMe)⁺ has 1 stretched or broken Co–C bond (3.09 Å). So this value isn't comparable with an intact ion's. The methods disagree on the spin of Co(NO)(NCMe)⁺: the quartet is lower in B2GP-PLYP-D3(BJ), by up to 0.41 eV. The relaxed Co(NO)(NCMe)⁺ is taken as the doublet in every method. ωB97M-V is 0.39 eV from CCSD(T) for this value, so the main value is unsure. Its own record has more doubts.", "ωB97M-V": 6.99, "PBE0-D3(BJ)": 7.34, "r²SCAN-D4": 7.9, "B2GP-PLYP-D3(BJ)": 7.84, "CCSD(T)": 7.38}, {"member": "e⁻ + Co(CO)(NO)(OH2) → Co(NO)(OH2)⁺ + CO + 2 e⁻ (L = OH2, aqua)", "note": "The methods disagree on the spin of Co(NO)(OH2)⁺: the quartet is lower in B2GP-PLYP-D3(BJ), by up to 0.33 eV. The relaxed Co(NO)(OH2)⁺ is taken as the doublet in every method. In ωB97M-V, Co(CO)(NO)(OH2) is a mixture of spins (⟨S²⟩ is 1.37, against 0.00 for a pure singlet), and no energy is corrected for that. Its own record has more doubts.", "ωB97M-V": 7.45, "PBE0-D3(BJ)": 7.81, "r²SCAN-D4": 8.3, "B2GP-PLYP-D3(BJ)": 7.95, "CCSD(T)": 7.79}, {"member": "e⁻ + Co(CO)(NO)(thf) → Co(NO)(thf)⁺ + CO + 2 e⁻ (L = thf, tetrahydrofuran)", "note": "The methods disagree on the spin of Co(NO)(thf)⁺: the quartet is lower in B2GP-PLYP-D3(BJ), by up to 0.21 eV. The relaxed Co(NO)(thf)⁺ is taken as the doublet in every method. In ωB97M-V, Co(CO)(NO)(thf) is a mixture of spins (⟨S²⟩ is 1.38, against 0.00 for a pure singlet), and no energy is corrected for that. Its own record has more doubts.", "ωB97M-V": 7.04, "PBE0-D3(BJ)": 7.35, "r²SCAN-D4": 7.83, "B2GP-PLYP-D3(BJ)": 7.25}, {"member": "e⁻ + Co(CO)(NO)(SMe2) → Co(NO)(SMe2)⁺ + CO + 2 e⁻ (L = SMe2, dimethyl sulfide)", "note": "The methods disagree on the spin of Co(NO)(SMe2)⁺: the quartet is lower in B2GP-PLYP-D3(BJ), by up to 0.44 eV. The relaxed Co(NO)(SMe2)⁺ is taken as the doublet in every method. ωB97M-V lies 0.33 eV outside the other functionals' range for this value, so the main value is unsure. In smaller compounds of transition metals where it did so, CCSD(T) usually lay towards the others. Its own record has more doubts.", "ωB97M-V": 7.35, "PBE0-D3(BJ)": 7.69, "r²SCAN-D4": 8.28, "B2GP-PLYP-D3(BJ)": 8.25}], "agreement": {"margin": 0.05, "all methods": {"on_each_member's_sign": {"agree": 13, "disagree": 0}, "on_each_pair's_order": {"agree": 65, "disagree": 6, "too_close_to_tell": 7}}, "PBE0-D3(BJ) against ωB97M-V": {"on_each_member's_sign": {"agree": 13, "disagree": 0}, "on_each_pair's_order": {"agree": 74, "disagree": 0, "too_close_to_tell": 4}, "mean_difference": 0.348, "mean_absolute_difference_as_percent_of_the_mean_size": 4.7, "mean_absolute_difference_in_changes_between_members_as_percent_of_their_mean_size": 10.5}, "r²SCAN-D4 against ωB97M-V": {"on_each_member's_sign": {"agree": 13, "disagree": 0}, "on_each_pair's_order": {"agree": 72, "disagree": 1, "too_close_to_tell": 5}, "mean_difference": 0.956, "mean_absolute_difference_as_percent_of_the_mean_size": 12.8, "mean_absolute_difference_in_changes_between_members_as_percent_of_their_mean_size": 26.6}, "B2GP-PLYP-D3(BJ) against ωB97M-V": {"on_each_member's_sign": {"agree": 13, "disagree": 0}, "on_each_pair's_order": {"agree": 65, "disagree": 6, "too_close_to_tell": 7}, "mean_difference": 0.585, "mean_absolute_difference_as_percent_of_the_mean_size": 7.8, "mean_absolute_difference_in_changes_between_members_as_percent_of_their_mean_size": 69.7}, "CCSD(T) against ωB97M-V": {"on_each_member's_sign": {"agree": 5, "disagree": 0}, "on_each_pair's_order": {"agree": 9, "disagree": 0, "too_close_to_tell": 1}, "mean_difference": 0.448, "mean_absolute_difference_as_percent_of_the_mean_size": 6.0, "mean_absolute_difference_in_changes_between_members_as_percent_of_their_mean_size": 16.4}}}, {"quantity": "the threshold at 0 K of dissociative attachment, with the electron on what remains, in eV"}]}